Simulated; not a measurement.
{"formula": "Ni2ZrSb", "space_group": "P6_3/mmc", "property": "Mössbauer parameters", "of": {"nucleus": "121Sb"}, "method": {"name": "r²SCAN", "program": "dft", "known_error": "In our tests its isomer shifts missed 16 measured ones by 0.5 mm/s on average, and its quadrupole couplings missed 83 measured ones of various elements, three of them Sb's, by 10% in the median."}, "notes": ["The parameters are for atoms at rest. Velocities are for the γ ray of 37.13 keV. The coupling is eQVzz, for the ground level's tabulated quadrupole moment Q of −543 mb (Stone, IAEA, INDC(NDS)-0833, 2021).", "The isomer shift is against InSb, from the density at the nucleus by a straight line that is fitted to the measured shifts of 16 sites. In our tests that line put InSb itself at +0.47 mm/s, and not at zero. How well it ranks similar crystals hasn't been tested.", "Spin–orbit coupling is left out, which can move the gradients at and beside Sb. In our tests it moved some heavy elements' by next to nothing, and Bi's in Bi₂Se₃ by over half."], "values": {"sites": {"Sb": {"isomer_shift_mm_per_s": 3.27, "quadrupole_coupling_mm_per_s": -0.82, "Vzz_1e21_V_per_m2": 1.87, "asymmetry": 0, "Vzz_axis": "along c"}}}, "structure": {"cell": {"a": 4.195, "c": 8.294}, "sites": [["Ni", "4f", "1/3", "2/3", 0.596], ["Zr", "2c", "1/3", "2/3", 0.25], ["Sb", "2a", 0, 0, 0]], "relaxed_in": "r²SCAN", "starting_structure": "a calculated one from the Open Quantum Materials Database"}, "ground_state": {"method": "r²SCAN", "program": "dft", "energy_above_hull_meV_per_atom": 30, "magnetic_order": "none"}, "notes_on_the_results": {"notes": ["By Löwdin's projections, Sb's valence shell holds 1.51 s and 3.82 p electrons, of which the p orbital along the axis of Vzz holds 1.27 electrons, and the two across it 1.27 each on average. These counts move charge from anions to cations, so they compare only between sites with like neighbours, and to about 0.03 electron. In our tests an imbalance of under 0.2 electron followed the gradient poorly. In a few test crystals an s electron was worth about −19 mm/s of shift, and a p electron +1."]}, "run_times": {"this_property": ["r²SCAN single point with electric field gradients (8 atoms, 4,000 k-points): 13 s on 16 vCPUs (AMD EPYC).", "r²SCAN single point with electric field gradients (8 atoms, 1,800 k-points): 28 s on 4 vCPUs (AMD EPYC).", "r²SCAN single point (8 atoms, 864 k-points): 21 s on 4 vCPUs (AMD EPYC).", "Together these used 6.7 vCPU-minutes."]}}